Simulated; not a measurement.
{"formula": "C12H8CuN2O4", "space_group": "C2/c", "property": "refractive index and optical absorption", "method": {"name": "r²SCAN+rVV10 by independent particles, moved to HSE06's gap, without excitons, local fields, phonons or spin–orbit coupling", "program": "dft", "known_error": "We have no test on magnets, and in our tests on 54 other crystals with direct gaps over 1.2 eV, it missed the refractive index measured below the gap by 3% on average."}, "notes": ["The onsets share the error of HSE06's gap. In our tests on nine magnetic oxides of copper, HSE06's gap was always wider than the measured one, by 1.4 eV on average.", "Coordinates of k are in the reciprocal axes of the conventional cell.", "The remaining notes are on the crystal's structure and ground state.", "r²SCAN binds monovalent Cu in oxides too weakly against divalent Cu and the metal, by about 0.1 eV for each Cu atom in our test against measurement. So it makes Cu₂O unstable against CuO and Cu, though the real one is stable.", "Without a U, the gap in r²SCAN+rVV10 of a compound with moments on an open d shell can be several times too narrow.", "r²SCAN+rVV10 can choose the wrong magnetic order, or give one to a crystal that really has none."], "caution": "Some of these results are doubtful; see the notes after them.", "values": {"refractive_index_at_long_wavelengths": 1.77, "electronic_permittivity": 3.13, "refractive_index_at_589_nm": 1.8, "refractive_index_at_589_nm_by_polarisation": {"at 28° from a": 1.5, "along b": 1.91, "at 30° from c": 1.96}, "birefringence_at_long_wavelengths": 0.428, "birefringence_at_589_nm": 0.464, "abbe_number": 32, "onset_of_direct_absorption_at_1_per_μm_eV": 4.03, "onset_above_band_gap_eV": 0.0, "onset_of_direct_absorption_at_10_per_μm_eV": 4.96, "direct_absorption_at_589_nm_per_μm": 0, "efficiency_of_an_ideal_solar_cell_0.5_μm_thick_by_direct_absorption_percent": 0.0}, "structure": {"cell": {"a": 7.452, "b": 13.598, "c": 10.144, "beta": 91.86}, "sites": [["N", "4e", 0, 0.0745, 0.25], ["N", "4e", 0, 0.7943, 0.25], ["H", "4e", 0, 0.3529, 0.25], ["H", "4e", 0, 0.5113, 0.25], ["H", "8f", 0.1279, 0.211, 0.9323], ["H", "8f", 0.1318, 0.3956, 0.9419], ["H", "8f", 0.156, 0.2631, 0.4307], ["Cu", "4e", 0, 0.936, 0.25], ["C", "4e", 0, 0.2732, 0.25], ["C", "4e", 0, 0.5909, 0.25], ["C", "8f", 0.0712, 0.2557, 0.853], ["C", "8f", 0.0727, 0.3575, 0.8573], ["C", "8f", 0.0846, 0.1206, 0.3494], ["C", "8f", 0.087, 0.2225, 0.3527], ["C", "8f", 0.1701, 0.0495, 0.4474], ["O", "8f", 0.1586, 0.0413, 0.9114], ["O", "8f", 0.2412, 0.0793, 0.5513]], "relaxed_in": "r²SCAN+rVV10", "starting_structure": "a measured one from the Crystallography Open Database"}, "ground_state": {"method": "r²SCAN+rVV10", "program": "dft", "energy_above_hull_meV_per_atom": 231, "magnetic_order": "antiferromagnetic"}, "notes_on_the_results": {"notes": ["Every transition is moved up by 2.23 eV, which makes the least direct gap 4.03 eV, as in HSE06. That is also its band gap.", "The transition across r²SCAN+rVV10's least direct gap, at the zone-boundary point k = (0.5, 0.5, −0.5), is weak: its Kane energy 2|p|²/m is 0.02 eV, as a mean over polarisations. The first transition at that point whose mean Kane energy is 1 eV or more lies 2.65 eV higher.", "Some polarisation reaches 1 per μm at 4.03 eV, but from 4.09 to 4.68 eV none does, and only at 5.42 eV do they all. The first polarisation lies along b and the last at 30° from a, 90° apart. In between, the strongest absorption falls back to 0.00 per μm, at 4.21 eV.", "Up to 11 eV, the mean ε₂, smoothed by 0.1 eV, has 5 peaks, of which the lowest in energy and the most prominent are 1.5 at 5.4 eV, 6.0 at 6.8 eV, 3.3 at 7.9 eV and 1.1 at 9.7 eV.", "The shift exceeds the gap that it corrects, so the strength of the absorption near the edge is uncertain. Where that absorption is strong, the index is uncertain too, even at long wavelengths. In a magnet one shift for all transitions is crude, and those within an ion's own shell, which colour many such crystals, are missing. Local fields, which are strong in a molecule or a molecular ion, would lower the index most along its bonds, and can halve the birefringence, though they hardly changed a carbonate's.", "A weaker band lies below the main absorption, and the onset at 1 per μm may be either's."]}, "run_times": {"this_property": ["HSE06 single point with band energies (54 atoms, 18 k-points, bands at 6 k-points, spin-polarised): 3.7 min on 16 vCPUs (Intel Xeon).", "r²SCAN+rVV10 single point with independent-particle optics (54 atoms, 81 k-points, 236 bands, k·p interpolation between the k-points, spin-polarised): 3.1 min on 16 vCPUs (Intel Xeon).", "r²SCAN+rVV10 single point with independent-particle optics (54 atoms, 81 k-points, 1 k-point for the optics, 70 empty bands, spin-polarised): 1.7 min on 16 vCPUs (AMD EPYC).", "Together these used 2.3 vCPU-hours."]}}